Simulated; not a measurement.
{"formula": "DyNiSb", "space_group": "F-43m", "property": "lattice thermal conductivity", "of": {"temperature_K": 300}, "method": {"name": "the phonons' Boltzmann equation with three-phonon, four-phonon and isotope scattering, and wave-like tunnelling between branches, on forces from r²SCAN", "program": "Our DFT code, phono3py 4.13 and FourPhonon 1.3, with our own scripts for the force constants", "known_error": "In our test of r²SCAN near 300 K on 44 crystals that are bonded in three dimensions, it lay typically 13% above single crystals' measured values and 50% above polycrystals', and one in ten was off by a factor of 2."}, "notes": ["The conductivity is a mean over directions, for the perfect lattice as it is at 0 K, whether or not that survives to this temperature.", "The force constants were fitted to the forces in 78 randomly displaced supercells, with Born charges found by perturbation theory in our DFT code with r²SCAN.", "The strongest bonds set the cubic forces' share, which says little of a loosely held atom.", "The carriers' medians are weighted by the heat that each mode carries, and that of the free path needn't be the product of the other two. These medians follow whichever modes still carry the heat, so more scattering can raise them.", "Branches are counted from the lowest at each wavevector.", "The phonons' mesh has 4,913 wavevectors, and a listed mode's share of the heat is that of all its equivalent wavevectors together. The modes nearest Γ also stand for the longer waves that the mesh misses, so their shares, and those of the lowest frequencies, depend on the mesh.", "Tunnelling between branches is in the conductivity, and is left out of the shares of the heat and of the medians.", "The grains' walls are taken to scatter every phonon.", "The 4f levels of Dy, which scatter phonons and hold heat in a real crystal, are left out.", "Wavevectors q are in the reciprocal axes of the conventional cell.", "Our tests of these vibrations against measurement had no crystal with a partly filled 4f shell in the core.", "The values leave out spin–orbit coupling.", "The remaining notes are on the crystal's structure and ground state.", "Dy is calculated as trivalent, with its 4f electrons held in the core, so their moment and levels are left out. Its PAW file is pslibrary's, regenerated with an added f projector that was set by agreement with VASP.", "The ground state's values with spin–orbit coupling are our DFT code's without it, plus the changes that VASP finds in r²SCAN, since our DFT code can't add it with our PAW files that hold 4f electrons in the core."], "caution": "The crystal's structure or ground state is in some doubt; see the notes after the results.", "values": {"conductivity_W_per_m_K": 9.3, "isotopically_pure_conductivity_W_per_m_K": 9.5, "conductivity_in_100_nm_grains_W_per_m_K": 6.4, "frequency_below_which_heat_is_carried_in_100_nm_grains_cm-1": {"50%": 87, "90%": 146}, "percent_of_heat_by_the_lowest_three_branches_in_100_nm_grains": 78, "lattice_thermal_diffusivity_mm2_per_s": 4.9, "isochoric_heat_capacity_MJ_per_m3_K": 1.9, "heat_carriers": {"median_free_path_nm": 31, "median_speed_km_per_s": 2.4, "median_lifetime_ps": 14, "percent_of_heat_capacity_that_carries_half_the_heat": 3.4}, "frequency_below_which_heat_is_carried_cm-1": {"50%": 73, "90%": 144}, "percent_of_heat_by_frequency_cm-1": {"0 to 40": 20, "40 to 60": 21, "60 to 80": 16, "80 to 100": 10, "100 to 120": 13, "120 to 140": 6, "140 to 160": 13, "over 160": 1}, "percent_of_heat_by_branch": {"1": 20, "2": 24, "3": 39, "4": 9, "5": 6, "6": 2, "7 to 9": 1}, "modes_that_carry_the_most_heat": [{"branch": 3, "at": "q = (3/17, 1/17, 1/17)", "equivalent_wavevectors": 24, "frequency_cm-1": 47, "speed_km_per_s": 4.5, "lifetime_ps": 41, "percent_of_heat": 3.7}, {"branch": 3, "at": "q = (1/17, 1/17, 1/17)", "equivalent_wavevectors": 8, "frequency_cm-1": 23, "speed_km_per_s": 4.3, "lifetime_ps": 79, "percent_of_heat": 3.1}, {"branch": 3, "at": "q = (2/17, 2/17, 0)", "equivalent_wavevectors": 12, "frequency_cm-1": 39, "speed_km_per_s": 4.3, "lifetime_ps": 55, "percent_of_heat": 2.5}, {"branch": 2, "at": "q = (5/17, 3/17, 1/17)", "equivalent_wavevectors": 48, "frequency_cm-1": 51, "speed_km_per_s": 2.8, "lifetime_ps": 28, "percent_of_heat": 1.7}, {"branch": 3, "at": "q = (2/17, 2/17, 2/17)", "equivalent_wavevectors": 8, "frequency_cm-1": 46, "speed_km_per_s": 4.2, "lifetime_ps": 56, "percent_of_heat": 1.4}, {"branch": 3, "at": "q = (4/17, 2/17, 0)", "equivalent_wavevectors": 24, "frequency_cm-1": 62, "speed_km_per_s": 4.2, "lifetime_ps": 18, "percent_of_heat": 1.4}, {"branch": 3, "at": "q = (2/17, 0, 0)", "equivalent_wavevectors": 6, "frequency_cm-1": 30, "speed_km_per_s": 4.7, "lifetime_ps": 41, "percent_of_heat": 1.3}, {"branch": 1, "at": "q = (5/17, 3/17, 1/17)", "equivalent_wavevectors": 48, "frequency_cm-1": 43, "speed_km_per_s": 2.2, "lifetime_ps": 32, "percent_of_heat": 1.3}], "heat_capacity_weighted_anharmonic_linewidth_percent_of_frequency": 1.0, "cubic_forces_at_classical_thermal_displacements_percent_of_harmonic": 14, "four_phonon_percent_of_heat_carrying_phonons_scattering": 8, "tunnelling_percent_of_conductivity": 1}, "structure": {"cell": {"a": 6.309}, "sites": [["Dy", "4a", 0, 0, 0], ["Ni", "4c", 0.25, 0.25, 0.25], ["Sb", "4b", 0.5, 0.5, 0.5]], "relaxed_in": "r²SCAN", "starting_structure": "a measured one from the Crystallography Open Database"}, "ground_state": {"method": "r²SCAN", "program": "our DFT code", "energy_above_hull_meV_per_atom": 0, "magnetic_order_without_4f_moments": "none"}, "notes_on_the_results": {"notes": ["The conductivity would be 10% higher without four-phonon scattering, and 3% lower in the relaxation-time approximation.", "Our own correction for the longest sound waves, which phono3py's mesh samples poorly, gives 5% of the conductivity.", "By the fitted force constants, the lowest optical mode at Γ is 162 cm⁻¹, with 63% of its kinetic energy on Sb and 35% on Dy; and the lowest mode of the waves that double the cell, at X, is 83 cm⁻¹, moving the atoms mostly along the wavevector, with 63% of its kinetic energy on Dy and 37% on Sb. A mode can be low because its atoms are heavy, so these shares needn't show which atom is held most loosely.", "A separate calculation of its harmonic spectrum, by frozen waves, found no imaginary mode at its own wavevectors.", "The remaining notes are on the crystal's structure and ground state.", "Learned potentials relaxed some other structures of this formula and put them higher, and DFT didn't calculate them, so one may still be lower.", "Without spin–orbit coupling, a narrow gap in r²SCAN of a compound of Sb, Te, Hg or Tl can be too wide as well as too narrow."]}, "run_times": {"this_property": ["Drawing of randomly displaced supercells: 1 s on 4 vCPUs (Intel Xeon).", "Our DFT code, r²SCAN single point, 82 runs: from 14 s (18 atoms, 48 k-points) to 69 s (30 atoms, 80 k-points) on 16 vCPUs, summing to 43 min.", "Our DFT code, r²SCAN DFPT permittivity and Born charges with their ground state (3 atoms, 7×7×7 k-mesh, 10×10×10 non-uniform k-mesh for the field's response in a reduced basis): 78 s on 4 vCPUs (Intel Xeon).", "phono3py and FourPhonon, phonon Boltzmann transport with three-phonon scattering and randomly sampled four-phonon processes, after a fit of force constants to given forces (3 atoms, 4,913 three-phonon q-points): 83 s on 16 vCPUs (Intel Xeon).", "Together these used 12 vCPU-hours."]}}